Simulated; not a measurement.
{"subject": "Segregation of O as an interstitial to the (11-22) twin boundary of TaN (WC type)", "series": ["Guests as interstitials at the (11-22) twin boundary of TaN (WC type), in which the guest changes", "O as an interstitial at the grain boundaries of TaN (WC type), in which the boundary changes"], "method": "Plane-wave PAW r²SCAN, at a cutoff of 540 eV, with no spin–orbit coupling, zero-point energy or entropy. The periodic cell has 208 sites and one guest for every 0.84 nm² of the boundary, 9.7 Å from its images. Its size is fixed, and its second boundary, whose atoms are held, is 14.3 Å away. The learned potential PET-MAD proposed forms at the boundary from 66 starts. r²SCAN relaxed 5 of those forms, mostly the likeliest to be lowest. The perfect crystal, in a cell of 128 sites, was searched likewise. Throughout, the perfect crystal included, the guest is an added atom. It may prefer another sort of site, which isn't compared here. A guest beside a vacancy wasn't tried, and a large one may lie lower there. Relaxations ran to 0.015 eV/Å, looser than the program's default, on 4 k-points with a Gaussian smearing of 0.25 eV. Each energy is a single point on 24 k-points, at a smearing of 0.15 eV, with a search for lower electronic states, extrapolated to no smearing. In those the program solves a few k-points and interpolates to the rest, which isn't its default, and the search's trials take a coarser mesh. The other cells' meshes are about as dense. The other methods are such single points on r²SCAN's lowest structures, scaled to their own volume of TaN: PBEsol (510 eV, lengths × 0.9954) and RPBE (510 eV, lengths × 1.0098). Neighbours are an element's atoms up to 1.25 times as far as its nearest. A segregation energy is a form's energy less that of the guest's lowest form in the perfect crystal, so a negative one means that the boundary binds it. Whether the guest would dissolve or precipitate isn't tested.", "known_errors": "In our tests on 6 cases in conducting compounds, twice the area moved the lowest segregation energy by 0.03 eV on average (3% of the mean size, and at most 0.05 eV), and the change in the work of separation by 0.02 eV on average (2% of the mean size, and at most 0.03 eV). Harder searches on other potentials found a form over 0.05 eV lower, in the bulk or at the boundary, in 1 of 20 random cases, and on the faces in 1 of 20. The wider cells were of NiAl, RuAl and TiN, the searches were in those, ZrN and TaN, and neither had a silicide or an antisite. An added guest in a conducting compound has many forms. ", "lab_check": "Too few measurements could be compared to pass or fail our segregation energies in conducting compounds. Against the only one, a loosely measured free energy in NiAl, r²SCAN bound the guest too strongly, by 438% of the measured size.", "clean_boundary": {"method": "r²SCAN", "crystal": "WC type", "disorientation_deg": 103.69, "energy_J_m2": 2.874, "excess_volume_A": 0.91, "work_of_separation_J_m2": 3.83, "roomiest_hole_radius_A": 2.39, "roomiest_hole_radius_in_the_bulk_A": 1.84, "repeat_in_coincidence_cells": 1, "found_by": "A search of 1,150 trials on interatomic potentials, ranked by the learned PET-MAD, varied the grains' slide, the boundary's number of atoms and its repeat, at the crystal's composition. r²SCAN relaxed the lowest candidates, and this is the lowest of those that ended soundly, or the simplest that ties with it."}, "in_the_perfect_crystal": [{"form": "interstitial", "r²SCAN": {"nearest_site_of_the_clean_cell_A": 1.7, "guest_to_neighbours_A": {"Ta": [1.86, 1.86, 1.86], "N": [2.35, 2.35, 2.35, 2.35, 2.35, 2.35]}, "guest_Voronoi_volume_A3": 8.2, "largest_move_of_the_host_A": 0.16, "guest_Bader_charge_e": -1.19}}], "at_the_boundary": [{"form": "interstitial, 0.2 Å from the plane", "such_places_per_nm2": 9.55, "r²SCAN": {"nearest_site_of_the_clean_cell_A": 1.92, "guest_to_neighbours_A": {"Ta": [1.98, 2.01], "N": [2.49, 2.6, 2.66, 2.87, 3.07, 3.1]}, "guest_Voronoi_volume_A3": 14.6, "largest_move_of_the_host_A": 0.1, "guest_Bader_charge_e": -1.24, "segregation_energy_eV": -3.88}}, {"form": "on a site of N, whose atom it has pushed into a hole, 2.1 Å from the plane", "such_places_per_nm2": 9.55, "r²SCAN": {"site_without_the_guest": {"neighbours": "5 Ta at a mean 2.18 Å and 6 N at a mean 2.90 Å", "Voronoi_volume_A3": 13.0}, "guest_to_neighbours_A": {"Ta": [2.09, 2.11, 2.18, 2.21, 2.42], "N": [2.48, 2.67, 2.85, 2.87, 2.88, 2.93, 3.03]}, "guest_Voronoi_volume_A3": 11.6, "largest_move_of_the_host_but_for_the_pushed_atom_A": 0.19, "guest_Bader_charge_e": -1.31, "segregation_energy_eV": -3.01}}, {"form": "on a site of N, whose atom it has pushed into a hole, 1.0 Å from the plane", "such_places_per_nm2": 9.55, "r²SCAN": {"site_without_the_guest": {"neighbours": "5 Ta at a mean 2.18 Å and 6 N at a mean 2.94 Å", "Voronoi_volume_A3": 12.5}, "guest_to_neighbours_A": {"Ta": [2.1, 2.15, 2.2, 2.23, 2.41], "N": [2.71, 2.76, 2.88, 2.92, 2.93, 2.96, 3.08]}, "guest_Voronoi_volume_A3": 12.7, "largest_move_of_the_host_but_for_the_pushed_atom_A": 0.21, "guest_Bader_charge_e": -1.37, "segregation_energy_eV": -2.59}}, {"form": "near a site of Ta, whose atom it has pushed into a hole, 0.6 Å from the plane", "such_places_per_nm2": 9.55, "r²SCAN": {"site_without_the_guest": {"neighbours": "5 N at a mean 2.23 Å and 7 Ta at a mean 3.00 Å", "Voronoi_volume_A3": 14.0}, "guest_off_that_site_A": 1.48, "guest_to_neighbours_A": {"Ta": [1.92, 2.04], "N": [2.63, 2.67, 2.68, 2.83, 2.84, 3.05, 3.25]}, "guest_Voronoi_volume_A3": 14.3, "largest_move_of_the_host_but_for_the_pushed_atom_A": 1.72, "guest_Bader_charge_e": -1.22, "segregation_energy_eV": -1.92}}], "lowest_form": {"segregation_energy_eV": {"r²SCAN": -3.88, "PBEsol": -3.88, "RPBE": -3.63}, "agreement": "The methods agree on the sign. In r²SCAN, PBEsol and RPBE the boundary binds the guest. They span 0.25 eV, or 6% of the largest."}, "cohesion": {"method": "The cell is parted at the weakest cut that was found for the clean boundary (others may be as weak) by 13 Å of vacuum, with a dipole correction, and relaxed. The change in the work of separation is the guest's energy on the faces less that in its lowest form at the boundary (Rice and Wang's measure), so a positive one strengthens it and a negative one embrittles it. This is ideal brittle parting, with no plasticity, and it matters only as far as the guest gathers there. r²SCAN relaxed 1 of the potential's forms on the faces.", "lab_check": "Too few measurements could be compared to pass or fail our changes to cohesion in conducting compounds. r²SCAN had the right sign for 0 of 2 guests that mechanical tests find to strengthen NiAl's boundaries, or for 2 of 2 with the guest left where the cut finds it. No other compound was checked.", "doubts": ["Some of these results are doubtful; see the notes after them."], "with_the_guest_in_its_lowest_form_on_or_just_under_either_face": {"form": "added, 0.9 Å beyond the outermost plane of a face that ends in N and Ta", "r²SCAN": {"guest_to_neighbours_A": {"Ta": [1.87, 2.05]}, "largest_move_of_the_host_A": 0.14, "guest_Bader_charge_e": -1.16, "change_in_work_function_eV": 0.31, "segregation_energy_eV": -5.32}, "change_in_work_of_separation_eV_per_guest": {"r²SCAN": -1.45, "PBEsol": -1.49, "RPBE": -1.66}, "at_this_coverage": {"r²SCAN": {"J_m2": -0.28, "percent_of_the_clean_work": -7.2}}, "agreement": "The methods agree on the sign. In r²SCAN, PBEsol and RPBE it lowers the work of separation of the boundary. They span 0.21 eV, or 13% of the largest."}, "with_the_guest_left_where_that_cut_finds_it": "the same form", "notes_on_the_results": {"doubts": ["In r²SCAN, on the faces, the cell without the guest is magnetic, which may be an artefact."]}}, "structure": {"about": "The lowest form at the boundary, relaxed in r²SCAN, in Å, from the guest outwards. The boundary is normal to z.", "cell": [[5.086, 8.233, 0.0], [-5.086, 8.233, 0.0], [0.0, 0.0, 28.573]], "atoms": "O 0.00 0.00 0.00; Ta -0.66 -0.42 -1.82; Ta 1.71 0.73 -0.76; N -0.47 -0.46 2.40; N 0.23 1.69 -1.96; N 2.21 0.74 1.28; Ta 0.41 1.53 2.16; Ta -1.97 -1.43 1.18; N -2.43 -1.28 -0.84; N 2.67 -1.27 -0.82; N 0.21 -2.43 -1.91; N -2.91 0.74 1.23; Ta 0.38 -2.55 2.21; Ta -3.37 0.65 -0.77; Ta 3.08 -1.40 1.18; Ta -2.04 2.73 1.19; Ta 1.88 -1.44 -2.82; N -2.35 0.60 -2.81; N -2.40 2.81 -0.84; N 0.19 -0.46 -3.87; Ta -2.13 0.58 3.23; N 2.74 0.62 -2.80; Ta 1.77 -3.47 -0.78; N 2.69 2.82 -0.85; N 2.10 -1.47 3.22; Ta -0.64 3.67 -1.77; N 2.13 -3.35 1.24; Ta -0.65 1.60 -3.88; Ta 3.08 2.69 1.18; Ta 1.89 2.67 -2.84; Ta 0.40 -0.50 4.29; N -0.47 3.71 2.32; Ta 2.96 0.58 3.25; Ta -3.21 -1.46 -2.84; N -0.43 1.57 4.25; N -2.99 -1.47 3.20; N -2.95 -3.34 1.24; N 2.09 2.64 3.20; Ta -0.65 -2.53 -3.86; Ta 4.44 -0.46 -1.77; Ta -0.63 -4.56 -1.77; N -0.44 -2.55 4.28; Ta -3.20 2.66 -2.83; N -2.34 -3.50 -2.81; N -0.47 -4.53 2.34; N -2.99 2.65 3.22; Ta 1.77 4.77 -0.78; N 4.63 -0.42 2.33; Ta -2.14 -3.53 3.23; N 2.74 -3.50 -2.80; Ta 1.90 0.55 -4.89; N 0.19 3.66 -3.86; Ta 0.39 3.62 4.25; N -2.35 -1.51 -4.90; N 2.10 0.53 5.30; N 2.74 -1.51 -4.88; Ta -3.19 0.55 -4.89; Ta -2.15 -1.54 5.30; Ta -0.65 -0.50 -5.92; N 0.19 -4.58 -3.85; N -2.35 2.61 -4.89; N 0.21 5.78 -1.92; Ta -2.14 4.71 3.24; N -2.99 0.53 5.30; Ta 0.38 5.70 2.17; N 0.20 1.56 -5.92; N 2.74 2.61 -4.89; Ta 2.94 -1.53 5.30; Ta -2.15 2.58 5.29; Ta 0.39 -4.61 4.27; Ta 1.90 -3.57 -4.89; Ta -4.69 -0.49 4.26; N -0.45 -0.52 6.33; N 0.20 -2.56 -5.92; Ta 0.40 1.54 6.32; Ta 2.94 2.58 5.30; N 2.09 -3.59 5.30; N 0.21 -6.57 -1.92; Ta 0.40 -2.59 6.33; Ta -0.65 5.70 -3.85; Ta -0.65 3.62 -5.92; Ta 0.40 -6.65 2.17; Ta 1.90 4.67 -4.89; N -0.43 5.69 4.26; N -0.45 3.60 6.32; N 2.09 4.65 5.29; N -2.34 0.51 -6.95; Ta 1.90 -1.55 -6.95; Ta 4.44 -0.51 -5.92; N 2.75 0.51 -6.95; Ta -0.65 -4.62 -5.92; Ta 1.90 2.56 -6.95; Ta -2.15 0.49 7.35; Ta -0.64 -6.65 -3.85; Ta -3.19 -1.55 -6.95; N 2.09 -1.57 7.36; N -0.45 -4.64 6.33; N 4.64 -0.52 6.32; N -0.43 -6.66 4.27; Ta 2.94 0.49 7.35; N 0.21 -0.55 -7.98; N 2.09 2.55 7.35; Ta -3.19 2.56 -6.95; N -3.00 -1.57 7.35; Ta -0.64 1.52 -7.98; N -2.34 -3.61 -6.95; N 0.20 5.67 -5.92; N 2.75 -3.61 -6.94; N -3.00 2.55 7.35; Ta 0.39 -0.56 8.38; Ta -0.64 -2.60 -7.98; Ta -2.15 -3.63 7.35; Ta 0.40 5.65 6.32; N -0.46 1.50 8.38; N 0.18 7.77 -3.85; N 0.21 3.57 -7.98; N -0.46 -2.62 8.38; N 0.20 -6.68 -5.92; Ta -2.15 4.60 7.35; Ta 0.39 3.56 8.38; Ta 1.91 0.46 -9.00; Ta 0.40 -6.70 6.32; N 0.21 -4.66 -7.97; N -2.34 -1.60 -9.00; N 2.75 -1.60 -9.00; Ta -3.18 0.46 -9.00; Ta 0.39 -4.67 8.38; Ta -4.69 -0.56 8.38; N -2.34 2.52 -9.00; N 2.09 0.45 9.41; N 2.75 2.52 -9.00; Ta -2.16 -1.61 9.41; Ta -0.64 5.63 -7.98; N -3.00 0.45 9.41; Ta 1.91 -3.65 -9.00; Ta -2.16 2.51 9.41; Ta 2.93 -1.61 9.41; Ta -0.63 -0.58 -10.04; N -0.46 5.61 8.38; N 0.20 1.47 -10.04; Ta 2.93 2.51 9.41; Ta 1.91 4.58 -9.00; N 2.09 -3.67 9.41; N 0.20 -2.64 -10.04; Ta -0.64 -6.72 -7.98; N -0.45 -0.59 10.44; Ta 0.38 1.47 10.44; Ta -0.63 3.54 -10.04; N 2.09 4.56 9.41; N -0.46 -6.73 8.38; Ta 0.38 -2.65 10.44; Ta 4.45 -0.58 -10.04; N -0.45 3.52 10.44; N 0.20 7.69 -7.98; Ta -0.63 -4.70 -10.04; N -2.33 0.39 -11.08; Ta 1.90 -1.66 -11.06; N 2.75 0.39 -11.08; N 4.64 -0.59 10.44; N -0.45 -4.71 10.44; Ta 1.90 2.46 -11.06; N 0.20 5.59 -10.04; Ta -3.19 -1.66 -11.06; Ta -2.15 0.40 11.46; Ta -3.19 2.46 -11.06; N 2.08 -1.67 11.49; Ta 2.94 0.40 11.46; Ta 0.38 5.59 10.44; N -2.33 -3.72 -11.08; N 2.08 2.45 11.49; N 0.23 -0.66 -11.96; N -3.01 -1.67 11.49; N 2.75 -3.72 -11.08; N 0.20 -6.76 -10.04; N -3.01 2.45 11.49; Ta -0.62 1.46 -12.12; Ta -2.15 -3.72 11.46; Ta -0.62 -2.66 -12.12; Ta 0.38 -6.76 10.44; N 0.23 3.45 -11.96; N -0.48 1.39 12.37; Ta -2.15 4.51 11.46; Ta 0.36 -0.60 12.52; N -0.48 -2.72 12.37; N 0.23 -4.78 -11.96; Ta 0.36 3.52 12.52; Ta 1.77 0.35 -13.11; Ta -0.62 5.57 -12.12; N -2.38 -1.83 -13.04; Ta 0.36 -4.72 12.52; N 2.71 -1.83 -13.04; N -2.38 2.29 -13.04; N 2.71 2.29 -13.04; Ta -3.32 0.35 -13.11; N -0.48 5.51 12.37; N 2.13 0.23 13.45; Ta 1.77 -3.77 -13.11; N -2.96 0.23 13.45; Ta -2.02 -1.71 13.51; Ta -2.02 2.40 13.51; Ta -0.62 -6.78 -12.12; Ta 1.77 4.46 -13.11; Ta 3.06 -1.71 13.51; Ta 3.06 2.40 13.51; N -0.48 -6.84 12.37; N 2.13 -3.89 13.45; N 0.23 7.57 -11.96; N 2.13 4.35 13.45; Ta 0.36 7.63 12.52"}, "run_times": ["relaxations with the learned potential PET-MAD, which propose the guest's sites, 4 runs (128 to 208 atoms): 204 to 914 s each on 16 vCPUs (AMD EPYC).", "r²SCAN relaxation, 2 runs (128 to 129 atoms): 329 to 391 s each on 8 vCPUs (AMD EPYC, Intel Xeon).", "r²SCAN single point, with a search for lower electronic states, in the DFT code, 2 runs (128 to 129 atoms): 545 to 715 s each on 16 vCPUs (AMD EPYC, Intel Xeon).", "PBEsol stresses of the perfect crystal, for its lattice, in the DFT code (2 atoms): 7 s on 16 vCPUs (AMD EPYC).", "PBEsol single point, with a search for lower electronic states, in the DFT code, 2 runs (128 to 129 atoms): 364 to 375 s each on 16 vCPUs (AMD EPYC, Intel Xeon).", "RPBE stresses of the perfect crystal, for its lattice, in the DFT code (2 atoms): 10 s on 16 vCPUs (AMD EPYC).", "RPBE single point, with a search for lower electronic states, in the DFT code, 2 runs (128 to 129 atoms): 362 to 957 s each on 16 vCPUs (AMD EPYC, Intel Xeon).", "r²SCAN relaxation, 9 runs (208 to 209 atoms): 389 to 1,956 s each on 16 vCPUs (AMD EPYC, AMD EPYC 9755, Intel Xeon, Intel Xeon 6975P-C).", "r²SCAN single point, with a search for lower electronic states, in the DFT code, 7 runs (208 to 209 atoms): 336 to 946 s each on one H100.", "PBEsol single point, with a search for lower electronic states, in the DFT code, 4 runs (208 to 209 atoms): 45 to 69 s each on one H100.", "RPBE single point, with a search for lower electronic states, in the DFT code, 4 runs (208 to 209 atoms): 38 to 98 s each on one H100.", "r²SCAN relaxation, 3 runs (208 to 209 atoms): 26 to 37 s each on one H100."]}